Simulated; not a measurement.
{"formula": "ScTaP2", "space_group": "R3m", "property": "plasma frequency and Fermi velocity", "method": {"name": "r²SCAN", "program": "The DFT code and BoltzTraP2 26.3.1", "known_error": "In our tests on 28 metals, its plasma frequencies missed the measured ones by 13% in the median and were mostly too high, most of all in the magnets Fe and FeSn, at 1.7 and 2.6 times the measured."}, "notes": ["BoltzTraP2 interpolated the bands from 6228 irreducible k-points. The sums over the Fermi surface are at 300 K, without spin–orbit coupling. The plasma frequency is Drude's, unscreened. All electrons are taken to have one mean free path λ, which isn't calculated. Correlations that make electrons heavier are left out."], "caution": "Some of these results are doubtful; see the notes after them.", "structure": {"cell": {"a": 3.553, "c": 18.799}, "sites": [["Sc", "3a", 0, 0, 0], ["Ta", "3a", 0, 0, 0.1744], ["P", "3a", 0, 0, 0.4257], ["P", "3a", 0, 0, 0.5846]], "relaxed_in": "r²SCAN", "starting_structure": "a calculated one from the Alexandria database"}, "values": {"plasma_frequency_eV": 0.58, "rms_fermi_velocity_1e5_m_per_s": 2.75, "resistivity_times_mean_free_path_1e-16_ohm_m2": 537, "lowest_plasma_frequency_eV": 0.29, "highest_plasma_frequency_eV": 0.68, "resistivity_times_mean_free_path_along_best_axis_1e-16_ohm_m2": 408, "resistivity_times_mean_free_path_along_worst_axis_1e-16_ohm_m2": null}, "ground_state": {"method": "r²SCAN", "program": "dft", "energy_above_hull_meV_per_atom": 84, "magnetic_order": "none"}, "notes_on_the_results": {"notes": ["The plasma frequency is 0.68 eV in the ab plane and 0.29 along c, with a root mean square of 0.58. On their own k-mesh, these sums have 0.029 states per eV and atom at the Fermi level.", "The resistivity times λ is 408 × 10⁻¹⁶ Ω m² in the ab plane and 1500 along c, with a harmonic mean of 537. A product of over 999 isn't given as a value, since it is only rough, and the k-mesh's noise can make it far too low.", "In this method it has few carriers, whose number rests on a slight overlap of the bands, so these figures are only rough."]}, "run_times": {"this_property": ["r²SCAN single point with band energies, 6 runs (4 atoms, 784 k-points): from 11 s (bands at 132 k-points) to 16 s (bands at 319 k-points) on 4 vCPUs (AMD EPYC), summing to 80 s.", "r²SCAN single point with band energies, 4 runs (4 atoms, 784 k-points): from 8 s (bands at 826 k-points) to 25 s (bands at 3,114 k-points) on 16 vCPUs, summing to 68 s.", "BoltzTraP2, band interpolation and Boltzmann transport, 4 runs (4 atoms): from 2 s (2 bands, 132 irreducible k-points) to 27 s (3 bands, 2,317 irreducible k-points) on 4 vCPUs (Intel Xeon), summing to 35 s.", "BoltzTraP2, band interpolation and Boltzmann transport (4 atoms, 3 bands, 6,228 irreducible k-points): 2.3 min on 32 vCPUs (AMD EPYC).", "Together these used 1.7 vCPU-hours."]}}